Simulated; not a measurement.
{"case": "Te in place of Ge at the interface of GaAs on Ge(110)", "method": "The results below are calculated by density functional theory, and not measured. Each follows the name of its functional. The learned potential PET-MAD relaxed 122 starting structures. From its lowest and displacements of the best, r²SCAN in our DFT code (PAW, 500 eV, Gaussian smearing of 0.1 eV) relaxed 14 to 0.02 eV/Å on a shifted 3×2 k-mesh, and gave the listed sites' values on 8×6. The cell keeps the clean superlattice's size. HSE06, also in our DFT code, ran on the whole cell at r²SCAN's structures. Its value is its difference from r²SCAN on 3×2, added to r²SCAN's. Taking that on 2×2 instead moves the energies and shifts that are given by up to 0.03 eV. Band edges are the bulk crystal's in the same functional, placed in the cell by the potential at its atoms. A site has spin only where a moment is given. Nothing has spin–orbit coupling.", "check_against_measurements": "Eight partition energies, of B, P and As between Si or Ge and SiGe and of Be and Zn at junctions on GaAs and InP, were compared with values worked out from measured concentrations, after scaling to the measured alloy where that differed. r²SCAN had the preferred side right in all eight and missed them by 0.05 eV (root mean square), and HSE06 by 0.07 eV, against 0.12 eV for guessing no preference. Arsenic was tested only against Ge, and the values on Si are means over two ordered alloys, of which that with 25% Ge gave P no preference. No measurement tested the segregation energies to the interface itself, the shifts, the offsets, any interstitial, any other dopant or host, or any other sort of junction.", "numerical_checks": "In 13 cases at such junctions, r²SCAN single points in VASP came within 0.02 eV of our DFT code's for one segregation energy each and any shift, and a finer k-mesh moved those by up to 0.02 eV. A longer search found no lower site for that energy. In eight more, with Li, Na, Cu, Br, Tl, Pb, Sc and Cd, r²SCAN in VASP came within 0.03 eV.", "limits": "This is one ordered interface at 0 K, with one dopant atom in each cell. It has no steps, dislocations, vacancies, clusters or second phases, which can dominate a real sample, and nothing tests whether so much of the dopant would dissolve.", "interface": "Calculated figures here are r²SCAN's, unless another method is named. The cell is a coherent (110) superlattice of 28 Å of Ge and 28 Å of GaAs, in the diamond and zinc-blende structures, at r²SCAN's lattice constant of Ge (a = 5.676 Å). The GaAs is stretched by 0.2% in the plane. Each interface has as many Ge–Ga as Ge–As bonds, and so is neutral. The atoms and the period were relaxed in r²SCAN from the ideal lattice's sites. No intermixed or stepped interface was tried, and there are no dislocations.", "definitions": "The segregation energy is that of the cell with Te on the lowest site found at the interface, less that with it on the lowest found in one side's interior, both in place of Ge. It is negative where the dopant prefers the interface, which reaches from about 4.0 Å under the boundary to 4.0 Å over it. The boundary is the height at which Ge, below, meets GaAs. The energies in sites count from that lowest site at the interface. Every cell is neutral and has one dopant, so in an interior too the dopants form a sheet. Its carriers can pass to the other side, 1 to 2 nm away, so that reference isn't a bulk crystal's at a set Fermi level. The shift is the rise that the dopant gives to the bands of GaAs against those of Ge, from the electrostatic potential at each side's deep atoms, followed along its slope to the boundary. Only one of the cell's two interfaces is doped. An offset is the edge of GaAs less that of Ge. Te was also tried as an interstitial, with DFT only where the potential put that near the lowest. Sites that replace different atoms are compared at the chemical potentials that the crystals Ge and GaAs set. It wasn't tried in place of As or Ga, where it may lie lower.", "warnings": ["There is no value at a lower density, so how far the results are from a lone dopant's is untested."], "dopant_density_in_1e14_per_cm2": 1.46, "segregation_energy_eV": {"from the interior of Ge": {"r2SCAN": -0.22, "HSE06": -0.3}}, "band_offset_shift_eV": {"r2SCAN": null, "HSE06": null}, "lowest_site_at_the_interface": {"relaxed_in": "r2SCAN", "place": "the first atomic layer of Ge", "sort": "in place of Ge", "height_over_the_boundary_A": -1.1, "neighbours": "3 Ge at 2.66 to 2.68 Å and 1 As at 3.06 Å", "replaces_atom": 82}, "band_offsets_eV": {"r2SCAN": {"clean": {"valence": -0.52, "conduction": 0.06}}, "HSE06": {"clean": {"valence": -0.56, "conduction": 0.02}}}, "sites": [{"relaxed_in": "r2SCAN", "place": "the interior of Ge", "sort": "in place of Ge", "height_over_the_boundary_A": -15.0, "neighbours": "4 Ge at 2.75 to 2.77 Å", "replaces_atom": 37, "counts_as_the_interface": false, "energy_eV": {"r2SCAN": 0.22, "HSE06": 0.3}}, {"relaxed_in": "r2SCAN", "place": "the interior of Ge", "sort": "in place of Ge", "height_over_the_boundary_A": -15.0, "neighbours": "4 Ge at 2.64 to 3.09 Å", "replaces_atom": 37, "moved_off_that_site_A": 0.8, "counts_as_the_interface": false, "energy_eV": {"r2SCAN": 0.36}}, {"relaxed_in": "r2SCAN", "place": "the fourth atomic layer of Ge", "sort": "in place of Ge", "height_over_the_boundary_A": -7.0, "neighbours": "4 Ge at 2.74 to 2.80 Å", "replaces_atom": 61, "counts_as_the_interface": false, "energy_eV": {"r2SCAN": 0.21}}, {"relaxed_in": "r2SCAN", "place": "the second atomic layer of Ge", "sort": "in place of Ge", "height_over_the_boundary_A": -3.1, "neighbours": "4 Ge at 2.71 to 2.77 Å", "replaces_atom": 73, "counts_as_the_interface": true, "energy_eV": {"r2SCAN": 0.32}, "band_offset_shift_eV": {"r2SCAN": null}}, {"relaxed_in": "r2SCAN", "place": "the second atomic layer of Ge", "sort": "in place of Ge", "height_over_the_boundary_A": -3.0, "neighbours": "4 Ge at 2.73 to 2.82 Å", "replaces_atom": 76, "counts_as_the_interface": true, "energy_eV": {"r2SCAN": 0.2}, "band_offset_shift_eV": {"r2SCAN": null}}, {"relaxed_in": "r2SCAN", "place": "the first atomic layer of Ge", "sort": "in place of Ge", "height_over_the_boundary_A": -1.1, "neighbours": "3 Ge at 2.66 to 2.68 Å and 1 As at 3.06 Å", "replaces_atom": 82, "counts_as_the_interface": true, "energy_eV": {"r2SCAN": 0.0, "HSE06": 0.0}, "band_offset_shift_eV": {"r2SCAN": null, "HSE06": null}}, {"relaxed_in": "r2SCAN", "place": "the first atomic layer of Ge", "sort": "in place of Ge", "height_over_the_boundary_A": -0.9, "neighbours": "1 Ga at 2.67 Å and 3 Ge at 2.68 to 2.77 Å", "replaces_atom": 79, "counts_as_the_interface": true, "energy_eV": {"r2SCAN": 0.21}, "band_offset_shift_eV": {"r2SCAN": null}}], "change_in_an_electrons_potential_energy": {"about": "In r²SCAN, with the dopant on that lowest site: the median over the other atoms in slices of 4 Å, against the deep atoms of Ge.", "height_over_the_boundary_A": [-26, -22, -18, -14, -10, -6, -2, 2, 6, 10, 14, 18, 22, 26], "eV": [0.07, 0.05, 0.03, 0.01, -0.02, -0.08, -0.15, 0.14, 0.16, 0.16, 0.14, 0.12, 0.1, 0.08]}, "why_null": ["For r²SCAN's shift, HSE06's shift and a shift in sites: the doped cell has a partly filled band or bent bands, so that the shift depends on where it's read."], "structures": {"about": "Cartesian positions in Å, both relaxed in r²SCAN. The doped one has the lowest site at the interface, and began from PET-MAD's relaxed structure. Atoms count from 1.", "cell": [[6.9517, 0.0, 0.0], [0.0, 9.8311, 0.0], [0.0, 0.0, 56.123]], "boundary_z": 27.78, "clean": ["Ge 0.019 -0.013 0.738", "Ge 2.336 3.264 0.738", "Ge 4.653 6.541 0.738", "Ge 4.656 8.997 0.683", "Ge 0.021 2.443 0.683", "Ge 2.338 5.720 0.683", "Ge 1.227 8.964 2.706", "Ge 3.544 2.410 2.706", "Ge 5.861 5.687 2.706", "Ge 3.544 -0.049 2.719", "Ge 5.862 3.228 2.719", "Ge 1.227 6.505 2.719", "Ge 4.695 8.970 4.725", "Ge 0.060 2.416 4.725", "Ge 2.377 5.693 4.725", "Ge 0.061 -0.043 4.710", "Ge 2.378 3.234 4.710", "Ge 4.695 6.511 4.710", "Ge 3.538 -0.044 6.728", "Ge 5.855 3.233 6.728", "Ge 1.221 6.511 6.728", "Ge 1.220 8.970 6.718", "Ge 3.537 2.415 6.718", "Ge 5.854 5.692 6.718", "Ge 0.062 -0.043 8.726", "Ge 2.379 3.234 8.726", "Ge 4.696 6.511 8.726", "Ge 4.695 8.970 8.732", "Ge 0.061 2.416 8.732", "Ge 2.378 5.693 8.733", "Ge 1.219 8.970 10.732", "Ge 3.537 2.416 10.732", "Ge 5.854 5.693 10.732", "Ge 3.538 -0.043 10.737", "Ge 5.855 3.234 10.737", "Ge 1.220 6.511 10.737", "Ge 4.695 8.970 12.743", "Ge 0.060 2.416 12.743", "Ge 2.378 5.693 12.743", "Ge 0.061 -0.044 12.738", "Ge 2.379 3.234 12.738", "Ge 4.696 6.511 12.738", "Ge 3.537 -0.043 14.748", "Ge 5.854 3.234 14.748", "Ge 1.220 6.511 14.748", "Ge 1.219 8.970 14.744", "Ge 3.536 2.416 14.744", "Ge 5.853 5.693 14.744", "Ge 0.061 -0.043 16.750", "Ge 2.378 3.234 16.750", "Ge 4.696 6.511 16.750", "Ge 4.695 8.970 16.755", "Ge 0.060 2.416 16.755", "Ge 2.377 5.693 16.755", "Ge 1.218 8.970 18.755", "Ge 3.536 2.416 18.755", "Ge 5.853 5.693 18.755", "Ge 3.537 -0.043 18.761", "Ge 5.854 3.234 18.761", "Ge 1.219 6.511 18.761", "Ge 4.695 8.970 20.769", "Ge 0.060 2.416 20.769", "Ge 2.377 5.693 20.769", "Ge 0.061 -0.043 20.759", "Ge 2.378 3.234 20.759", "Ge 4.696 6.511 20.759", "Ge 3.536 -0.043 22.777", "Ge 5.853 3.234 22.777", "Ge 1.218 6.511 22.777", "Ge 1.218 8.970 22.762", "Ge 3.535 2.416 22.762", "Ge 5.852 5.694 22.762", "Ge 0.068 -0.048 24.769", "Ge 2.385 3.229 24.769", "Ge 4.702 6.506 24.769", "Ge 4.702 8.964 24.782", "Ge 0.067 2.410 24.782", "Ge 2.384 5.687 24.782", "Ge 1.179 8.997 26.805", "Ge 3.496 2.443 26.805", "Ge 5.813 5.721 26.805", "Ge 3.494 -0.013 26.750", "Ge 5.811 3.264 26.750", "Ge 1.176 6.541 26.750", "As 4.599 9.035 28.805", "As -0.036 2.481 28.805", "As 2.282 5.759 28.805", "Ga -0.019 0.012 28.759", "Ga 2.298 3.289 28.759", "Ga 4.615 6.566 28.759", "Ga 3.405 0.049 30.794", "Ga 5.722 3.326 30.794", "Ga 1.087 6.603 30.794", "As 1.091 9.059 30.805", "As 3.408 2.505 30.805", "As 5.725 5.782 30.805", "Ga -0.062 0.042 32.807", "Ga 2.255 3.319 32.807", "Ga 4.572 6.596 32.807", "As 4.573 9.054 32.792", "As -0.061 2.500 32.792", "As 2.256 5.777 32.792", "As 1.098 9.054 34.805", "As 3.415 2.500 34.805", "As 5.732 5.777 34.805", "Ga 3.414 0.042 34.797", "Ga 5.731 3.319 34.797", "Ga 1.097 6.596 34.797", "As 4.574 9.053 36.799", "As -0.061 2.499 36.799", "As 2.257 5.776 36.800", "Ga -0.061 0.042 36.806", "Ga 2.256 3.319 36.806", "Ga 4.573 6.596 36.806", "Ga 3.414 0.042 38.802", "Ga 5.732 3.319 38.802", "Ga 1.097 6.596 38.802", "As 1.098 9.053 38.806", "As 3.416 2.499 38.806", "As 5.733 5.776 38.806", "Ga -0.061 0.042 40.807", "Ga 2.256 3.319 40.807", "Ga 4.573 6.596 40.807", "As 4.574 9.053 40.804", "As -0.060 2.499 40.804", "As 2.257 5.776 40.804", "As 1.098 9.053 42.808", "As 3.416 2.499 42.808", "As 5.733 5.776 42.808", "Ga 3.415 0.042 42.805", "Ga 5.732 3.319 42.805", "Ga 1.097 6.596 42.805", "As 4.574 9.053 44.806", "As -0.060 2.499 44.806", "As 2.257 5.776 44.806", "Ga -0.061 0.042 44.810", "Ga 2.256 3.319 44.810", "Ga 4.573 6.596 44.810", "Ga 3.414 0.042 46.806", "Ga 5.732 3.319 46.806", "Ga 1.097 6.596 46.806", "As 1.098 9.054 46.812", "As 3.415 2.500 46.812", "As 5.733 5.777 46.812", "Ga -0.062 0.042 48.815", "Ga 2.255 3.319 48.815", "Ga 4.573 6.596 48.815", "As 4.574 9.054 48.806", "As -0.061 2.500 48.806", "As 2.257 5.777 48.806", "As 1.098 9.054 50.819", "As 3.415 2.500 50.820", "As 5.732 5.777 50.820", "Ga 3.414 0.043 50.805", "Ga 5.731 3.320 50.805", "Ga 1.097 6.597 50.805", "As 4.567 9.059 52.807", "As -0.068 2.505 52.807", "As 2.250 5.782 52.807", "Ga -0.071 0.049 52.818", "Ga 2.246 3.326 52.818", "Ga 4.564 6.603 52.818", "Ga 3.457 0.012 54.852", "Ga 5.774 3.289 54.852", "Ga 1.140 6.566 54.852", "As 1.124 9.036 54.806", "As 3.441 2.481 54.806", "As 5.758 5.758 54.806"], "doped": ["Ge 0.047 -0.008 0.707", "Ge 2.364 3.269 0.708", "Ge 4.681 6.546 0.708", "Ge 4.687 9.000 0.653", "Ge 0.052 2.446 0.654", "Ge 2.369 5.723 0.654", "Ge 1.252 8.970 2.668", "Ge 3.569 2.416 2.669", "Ge 5.887 5.693 2.670", "Ge 3.567 -0.041 2.677", "Ge 5.885 3.236 2.680", "Ge 1.250 6.513 2.680", "Ge 4.715 8.978 4.676", "Ge 0.081 2.424 4.681", "Ge 2.398 5.701 4.681", "Ge 0.079 -0.033 4.661", "Ge 2.396 3.244 4.663", "Ge 4.714 6.521 4.663", "Ge 3.551 -0.031 6.666", "Ge 5.869 3.246 6.674", "Ge 1.234 6.523 6.674", "Ge 1.236 8.980 6.662", "Ge 3.553 2.426 6.665", "Ge 5.870 5.703 6.665", "Ge 0.070 -0.029 8.658", "Ge 2.388 3.249 8.662", "Ge 4.705 6.525 8.663", "Ge 4.706 8.982 8.660", "Ge 0.072 2.428 8.672", "Ge 2.389 5.706 8.672", "Ge 1.226 8.986 10.657", "Ge 3.543 2.432 10.662", "Ge 5.861 5.708 10.664", "Ge 3.541 -0.026 10.650", "Ge 5.859 3.251 10.667", "Ge 1.225 6.528 10.667", "Ge 4.697 8.987 12.642", "Ge 0.063 2.433 12.667", "Ge 2.380 5.711 12.667", "Ge 0.060 -0.024 12.652", "Ge 2.379 3.254 12.660", "Ge 4.696 6.530 12.661", "Ge 3.530 -0.020 14.627", "Ge 5.852 3.255 14.666", "Ge 1.217 6.534 14.665", "Ge 1.216 8.991 14.650", "Ge 3.535 2.437 14.659", "Ge 5.852 5.712 14.663", "Ge 0.048 -0.020 16.644", "Ge 2.372 3.260 16.659", "Ge 4.689 6.535 16.660", "Ge 4.687 8.991 16.612", "Ge 0.056 2.438 16.668", "Ge 2.372 5.718 16.667", "Ge 1.204 8.996 18.643", "Ge 3.528 2.442 18.658", "Ge 5.846 5.717 18.667", "Ge 3.516 -0.015 18.587", "Ge 5.846 3.260 18.671", "Ge 1.210 6.539 18.670", "Ge 4.672 8.992 20.561", "Ge 0.051 2.442 20.679", "Ge 2.368 5.726 20.678", "Ge 0.028 -0.014 20.636", "Ge 2.368 3.268 20.662", "Ge 4.688 6.535 20.671", "Ge 3.473 0.001 22.501", "Ge 5.851 3.257 22.695", "Ge 1.208 6.543 22.690", "Ge 1.176 8.995 22.637", "Ge 3.528 2.452 22.661", "Ge 5.846 5.715 22.686", "Ge 0.022 -0.011 24.644", "Ge 2.368 3.276 24.667", "Ge 4.713 6.509 24.712", "Ge 4.697 8.952 24.371", "Ge 0.051 2.448 24.723", "Ge 2.377 5.735 24.704", "Ge 0.949 8.984 26.749", "Ge 3.470 2.609 26.734", "Ge 5.812 5.768 26.818", "Te 3.513 -0.066 26.611", "Ge 5.842 3.288 26.738", "Ge 1.203 6.525 26.728", "As 4.832 8.941 29.249", "As -0.005 2.474 28.811", "As 2.348 5.772 28.804", "Ga 0.064 -0.001 28.908", "Ga 2.324 3.283 28.812", "Ga 4.707 6.580 28.874", "Ga 3.561 0.010 31.034", "Ga 5.797 3.284 30.860", "Ga 1.157 6.593 30.831", "As 1.261 9.047 30.891", "As 3.480 2.470 30.842", "As 5.814 5.717 30.872", "Ga 0.052 -0.003 32.885", "Ga 2.333 3.301 32.845", "Ga 4.660 6.577 32.865", "As 4.696 9.028 33.008", "As 0.026 2.451 32.844", "As 2.339 5.758 32.828", "As 1.204 9.026 34.889", "As 3.493 2.478 34.855", "As 5.817 5.745 34.859", "Ga 3.512 0.021 34.956", "Ga 5.811 3.289 34.843", "Ga 1.180 6.573 34.842", "As 4.668 9.026 36.928", "As 0.019 2.475 36.847", "As 2.337 5.755 36.846", "Ga 0.024 0.019 36.871", "Ga 2.333 3.301 36.849", "Ga 4.654 6.571 36.857", "Ga 3.492 0.025 38.894", "Ga 5.806 3.298 38.843", "Ga 1.172 6.579 38.842", "As 1.180 9.034 38.869", "As 3.490 2.480 38.851", "As 5.811 5.753 38.854", "Ga 0.010 0.026 40.855", "Ga 2.325 3.305 40.842", "Ga 4.643 6.579 40.846", "As 4.650 9.034 40.878", "As 0.011 2.481 40.843", "As 2.329 5.760 40.842", "As 1.167 9.039 42.851", "As 3.482 2.486 42.841", "As 5.801 5.760 42.843", "Ga 3.479 0.030 42.856", "Ga 5.796 3.305 42.834", "Ga 1.162 6.583 42.834", "As 4.638 9.041 44.846", "As 0.002 2.487 44.831", "As 2.319 5.765 44.831", "Ga -0.002 0.032 44.838", "Ga 2.315 3.309 44.831", "Ga 4.633 6.585 44.833", "Ga 3.469 0.035 46.829", "Ga 5.786 3.311 46.819", "Ga 1.152 6.589 46.819", "As 1.156 9.044 46.834", "As 3.472 2.490 46.830", "As 5.790 5.767 46.830", "Ga -0.012 0.037 48.823", "Ga 2.305 3.315 48.820", "Ga 4.622 6.591 48.821", "As 4.627 9.046 48.821", "As -0.009 2.493 48.815", "As 2.309 5.770 48.815", "As 1.145 9.049 50.822", "As 3.462 2.495 50.820", "As 5.779 5.772 50.820", "Ga 3.458 0.040 50.804", "Ga 5.775 3.317 50.801", "Ga 1.141 6.594 50.801", "As 4.609 9.056 52.799", "As -0.026 2.502 52.797", "As 2.292 5.780 52.797", "Ga -0.032 0.049 52.806", "Ga 2.285 3.326 52.805", "Ga 4.603 6.603 52.806", "Ga 3.490 0.015 54.830", "Ga 5.807 3.291 54.830", "Ga 1.173 6.569 54.830", "As 1.160 9.036 54.788", "As 3.477 2.482 54.788", "As 5.794 5.759 54.788"]}, "run_times": ["r²SCAN relaxation in our DFT code, 15 runs (168 atoms): 237 to 787 s each on 16 vCPUs (AMD EPYC, Intel Xeon).", "search of the dopant's sites with the learned potential PET-MAD (168 atoms): 360 s on 16 vCPUs (AMD EPYC).", "r²SCAN single point in our DFT code, 13 runs (168 atoms): 103 to 621 s each on 16 vCPUs (AMD EPYC).", "r²SCAN single point in our DFT code, 8 runs (168 atoms): 604 to 919 s each on 32 vCPUs (AMD EPYC).", "HSE06 single point in our DFT code, 3 runs (168 atoms): 229 to 417 s each on 60 vCPUs (Intel Xeon).", "HSE06 single point in our DFT code, 3 runs (168 atoms): 191 to 319 s each on 32 vCPUs (AMD EPYC).", "r²SCAN band edges of a bulk crystal in our DFT code, 4 runs (2 atoms): 4 to 11 s each on 16 vCPUs (AMD EPYC).", "HSE06 band edges of a bulk crystal in our DFT code, 2 runs (2 atoms): 6 to 10 s each on 16 vCPUs (AMD EPYC)."]}